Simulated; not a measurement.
{"formula": "Ca2GaGe3", "space_group": "Cm", "property": "plasma frequency and Fermi velocity", "method": {"name": "r²SCAN", "program": "The DFT code and BoltzTraP2 26.3.1", "known_error": "In our tests on 28 metals, its plasma frequencies missed the measured ones by 13% in the median and were mostly too high, most of all in the magnets Fe and FeSn, at 1.7 and 2.6 times the measured."}, "notes": ["BoltzTraP2 interpolated the bands from 1150 irreducible k-points. The sums over the Fermi surface are at 300 K, without spin–orbit coupling. The plasma frequency is Drude's, unscreened. All electrons are taken to have one mean free path λ, which isn't calculated. Correlations that make electrons heavier are left out."], "structure": {"cell": {"a": 11.164, "b": 4.13, "c": 7.103, "beta": 127.23}, "sites": [["Ca", "2a", 0, 0, 0], ["Ca", "2a", 0.1254, 0, 0.6327], ["Ga", "2a", 0.4024, 0, 0.2285], ["Ge", "2a", 0.3963, 0, 0.6028], ["Ge", "2a", 0.7149, 0, 0.4019], ["Ge", "2a", 0.7343, 0, 0.0374]], "relaxed_in": "r²SCAN", "starting_structure": "a calculated one from the Alexandria database"}, "values": {"plasma_frequency_eV": 3.95, "rms_fermi_velocity_1e5_m_per_s": 6.29, "resistivity_times_mean_free_path_1e-16_ohm_m2": 21.3, "lowest_plasma_frequency_eV": 3.55, "highest_plasma_frequency_eV": 4.4, "resistivity_times_mean_free_path_along_best_axis_1e-16_ohm_m2": 18.0, "resistivity_times_mean_free_path_along_worst_axis_1e-16_ohm_m2": 26.2}, "ground_state": {"method": "r²SCAN", "program": "dft", "energy_above_hull_meV_per_atom": 140, "magnetic_order": "none"}, "notes_on_the_results": {"notes": ["The plasma frequency is 4.40 eV at 17° from c, 3.85 along b and 3.55 at 17° from the normal to the bc plane, with a root mean square of 3.95. On their own k-mesh, these sums have 0.33 states per eV and atom at the Fermi level.", "The resistivity times λ is 18.0 × 10⁻¹⁶ Ω m² at 19° from c, 21.3 along b and 26.2 at 19° from the normal to the bc plane, with a harmonic mean of 21.3."]}, "run_times": {"this_property": ["r²SCAN single point with band energies (6 atoms, 360 k-points, bands at 164 k-points): 28 s on 4 vCPUs (AMD EPYC).", "r²SCAN single point with band energies, 4 runs (6 atoms, 360 k-points): from 14 s (bands at 320 k-points) to 22 s (bands at 1,150 k-points) on 16 vCPUs (AMD EPYC), summing to 73 s.", "BoltzTraP2, band interpolation and Boltzmann transport, 3 runs (6 atoms, 3 bands): from 4 s (164 irreducible k-points) to 8 s (1,150 irreducible k-points) on 4 vCPUs (Intel Xeon), summing to 17 s.", "Together these used 22 vCPU-minutes."]}}